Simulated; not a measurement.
{"material": "amorphous Al₆₈Mg₂₃B₉ oxynitride with 9% N", "family": "silicate glasses and oxynitrides", "design": {"base": "Al", "second": "B", "second_percent": 9, "third": "Mg", "third_percent": 23, "fourth": null, "fourth_percent": 0, "nitrogen": 9}, "nominal_atomic_percent": {"Al": 29.24, "B": 3.87, "Mg": 9.89, "N": 5.13, "O": 51.87}, "method": "One cell of this glass, which learned potentials quenched from the melt and DFT then relaxed. One cell's values scatter about the glass's. Springs kept the hot anions from pairing. So fast a quench leaves more disorder than a real glass has, and the composition may really crystallise or unmix. VASP then calculated the cells in r²SCAN+rVV10 at one k-point, without spin. A cell counts as relaxed if no force is over 0.15 eV/Å. A learned potential proposes how the ions follow a strain or a field, and directions in which it slides are pinned. That can leave one cell's modulus a fifth too high. The moduli are Voigt's averages, an upper bound. Neighbours are counted within 1.32 times the cation's usual distance to its three nearest anions, and their means are over the cations. The mean bond length averages each kind of bond's median. The formation energy is from the elements' crystals and molecules, whose runs had their own cutoff and k-meshes, with no correction. The electrons' responses are plain r²SCAN's. The spectrum is of independent electrons on a finer mesh, with the empty bands raised by HSE06's shift. Tauc's line is fitted where α is 30,000 to 200,000 per cm, and no gap is given where it ends well below the cells' lowest transitions. The index is at 633 nm, from ε∞ in a finite field, with that spectrum's dispersion.", "check_against_measurements": {"summary": "Against measurements on dense films and bulk glasses of oxides and oxynitrides, this method's mean error, and its root-mean-square error in a change, were: density 1% low and 5% (45 cases); Young's modulus 18% low and 21% (29 cases); index 1% high and 3% (34 cases); dielectric constant κ 3% low and 37% (76 cases); Tauc gap 13% low and 23% (31 cases, and 1 with no value). Over amorphous materials of all sorts, they were 1% high and 2% for 50 bond lengths, and 1% high and 13% for 53 coordination numbers. No formation energy or thermal conductivity was compared.", "properties": {"density": {"bar": "met", "least_change_taken_as_resolved": "12%"}, "Young's modulus": {"bar": "missed, with an error in a change of 21% (23% among films), against a bar of 11% and 64% for predicting no change", "least_change_taken_as_resolved": "26%"}, "refractive index": {"bar": "missed, with an error in a change of 4.1% among films, against a bar of 3.5% and 19% for predicting no change", "least_change_taken_as_resolved": "7%"}, "dielectric constant κ": {"bar": "missed, with an error in a change of 37% (45% among films), against a bar of 15% and 90% for predicting no change", "least_change_taken_as_resolved": "57%"}, "Tauc gap": {"bar": "missed, with an error in a change of 23%, against a bar of 9% and 39% for predicting no change", "least_change_taken_as_resolved": "26%"}, "mean bond length": {"bar": "missed, with an error in a change of 2.7% among films, against a bar of 2% and 22% for predicting no change", "least_change_taken_as_resolved": "4%"}, "mean coordination number": {"bar": "missed, with an error in a change of 13% (15% among films), against a bar of 10% and 69% for predicting no change", "least_change_taken_as_resolved": "17%"}}}, "atoms_in_the_cell": {"Al": 29, "B": 4, "Mg": 10, "N": 5, "O": 52}, "density_g_per_cm3": 2.999, "youngs_modulus_gpa": 135.46, "mean_coordination": 4.442, "mean_bond_length_angstrom": 1.848, "formation_energy_ev_per_atom": -2.898, "bulk_modulus_gpa": 109.488, "shear_modulus_gpa": 52.35, "failures": [], "structure_from_the_learned_potential": {"cubic_cell_side_angstrom": 10.307, "positions_angstrom": {"Al": [[2.154, 3.366, 7.502], [2.917, 7.347, 4.383], [5.99, 6.524, 3.87], [4.93, 2.742, 3.645], [2.173, 0.78, 9.589], [8.686, 1.976, 7.132], [7.241, 2.501, 1.279], [0.783, 6.409, 2.09], [0.125, 8.956, 8.9], [4.994, 1.536, 9.921], [6.706, 4.107, 6.057], [3.327, 6.302, 7.106], [0.159, 8.097, 5.875], [1.24, 9.275, 3.174], [10.155, 2.084, 2.703], [8.149, 7.108, 5.193], [0.826, 5.245, 5.321], [5.698, 7.276, 10.2], [6.321, 7.197, 7.447], [7.687, 9.74, 5.705], [8.429, 7.396, 9.251], [4.921, 4.543, 8.48], [2.362, 9.594, 6.626], [7.216, 10.259, 2.458], [5.244, 4.339, 0.994], [2.805, 2.099, 4.887], [3.846, 6.336, 1.842], [4.44, 9.407, 7.95], [4.038, 9.538, 1.521]], "B": [[0.402, 5.942, 9.802], [0.556, 1.478, 5.201], [8.014, 5.427, 1.047], [9.571, 4.674, 2.957]], "Mg": [[7.178, 0.098, 8.864], [2.501, 4.208, 10.088], [10.27, 2.912, 9.864], [4.878, 9.745, 4.262], [9.324, 5.088, 7.425], [2.103, 3.864, 2.614], [8.615, 7.623, 2.118], [9.61, 10.295, 1.086], [5.103, 1.648, 6.69], [7.927, 2.073, 4.283]], "N": [[9.158, 5.574, 1.915], [8.382, 1.501, 2.237], [9.796, 6.395, 5.792], [10.227, 7.217, 9.487], [5.823, 8.37, 8.782]], "O": [[2.79, 10.214, 8.261], [9.106, 8.866, 5.157], [5.045, 5.979, 7.272], [0.421, 0.387, 2.685], [5.516, 9.941, 2.275], [0.835, 4.009, 6.563], [7.764, 6.326, 8.018], [1.632, 8.536, 4.876], [1.353, 5.763, 0.526], [4.61, 3.259, 9.836], [9.066, 3.576, 3.496], [3.295, 2.549, 6.523], [2.457, 6.606, 2.844], [8.066, 9.231, 1.36], [6.656, 1.366, 0.1], [3.405, 3.578, 3.96], [7.333, 4.26, 0.782], [8.651, 9.114, 8.868], [0.231, 8.011, 2.448], [1.03, 2.368, 4.207], [9.126, 1.874, 8.774], [0.747, 2.945, 1.431], [3.607, 0.612, 0.402], [5.757, 3.482, 7.39], [4.632, 7.571, 4.298], [5.645, 2.911, 2.05], [8.31, 3.602, 6.561], [0.596, 5.073, 3.449], [4.155, 1.25, 4.14], [0.709, 9.011, 7.245], [2.442, 6.051, 5.563], [1.624, 0.757, 5.673], [7.457, 7.409, 3.58], [7.02, 0.153, 4.257], [3.207, 7.997, 7.316], [3.468, 4.65, 1.37], [5.225, 5.602, 9.942], [6.238, 2.947, 4.801], [5.218, 0.694, 8.42], [10.293, 4.773, 9.191], [4.232, 9.947, 6.193], [6.932, 8.172, 6.125], [4.335, 7.808, 0.939], [0.721, 10.206, 10.031], [2.931, 9.269, 2.82], [6.824, 5.674, 5.233], [1.845, 2.523, 9.101], [3.022, 4.833, 8.203], [7.536, 6.68, 0.453], [7.426, 0.725, 6.881], [9.565, 1.444, 5.577], [5.443, 5.717, 2.391]]}}, "structure_relaxed_by_dft": {"cubic_cell_side_angstrom": 10.295, "positions_angstrom": {"Al": [[2.152, 3.343, 7.511], [2.914, 7.299, 4.427], [5.98, 6.501, 3.864], [4.948, 2.766, 3.672], [2.175, 0.761, 9.576], [8.717, 2.029, 7.048], [7.24, 2.519, 1.313], [0.787, 6.423, 2.094], [0.086, 8.951, 8.874], [5.002, 1.502, 9.902], [6.699, 4.117, 6.087], [3.298, 6.264, 7.119], [0.165, 8.096, 5.88], [1.274, 9.266, 3.198], [10.138, 2.089, 2.683], [8.138, 7.112, 5.202], [0.798, 5.212, 5.325], [5.651, 7.219, 10.19], [6.27, 7.136, 7.39], [7.655, 9.732, 5.686], [8.298, 7.477, 9.207], [4.884, 4.488, 8.489], [2.397, 9.584, 6.627], [7.215, 10.236, 2.42], [5.192, 4.305, 1.002], [2.843, 2.114, 4.91], [3.812, 6.312, 1.857], [4.498, 9.38, 7.939], [4.038, 9.505, 1.502]], "B": [[0.353, 5.98, 9.789], [0.598, 1.495, 5.16], [7.992, 5.425, 1.02], [9.551, 4.676, 2.935]], "Mg": [[7.378, 0.392, 8.838], [2.383, 4.206, 10.114], [10.211, 2.879, 9.826], [4.856, 9.729, 4.224], [9.303, 5.145, 7.45], [2.094, 3.817, 2.669], [8.588, 7.592, 2.098], [9.692, 10.165, 1.181], [5.156, 1.623, 6.687], [7.914, 2.051, 4.266]], "N": [[9.145, 5.572, 1.888], [8.389, 1.48, 2.235], [9.786, 6.395, 5.784], [10.109, 7.224, 9.451], [5.789, 8.262, 8.757]], "O": [[2.842, 10.199, 8.258], [9.09, 8.866, 5.177], [5.007, 5.899, 7.243], [0.452, 0.404, 2.75], [5.522, 9.902, 2.239], [0.832, 3.962, 6.558], [7.732, 6.321, 7.986], [1.642, 8.516, 4.874], [1.344, 5.844, 0.506], [4.562, 3.211, 9.841], [9.057, 3.567, 3.478], [3.325, 2.533, 6.554], [2.441, 6.619, 2.866], [8.078, 9.204, 1.334], [6.659, 1.406, 0.125], [3.437, 3.612, 4.002], [7.325, 4.247, 0.774], [8.614, 9.172, 8.784], [0.233, 8.048, 2.413], [1.085, 2.397, 4.172], [9.054, 1.835, 8.72], [0.746, 2.956, 1.406], [3.616, 0.588, 0.39], [5.79, 3.446, 7.429], [4.622, 7.542, 4.296], [5.645, 2.92, 2.077], [8.325, 3.659, 6.557], [0.585, 5.079, 3.441], [4.182, 1.268, 4.146], [0.734, 9.015, 7.242], [2.414, 6.007, 5.579], [1.656, 0.764, 5.649], [7.453, 7.38, 3.577], [7.014, 0.141, 4.218], [3.216, 7.971, 7.268], [3.416, 4.622, 1.391], [5.193, 5.544, 9.94], [6.254, 2.953, 4.824], [5.305, 0.66, 8.413], [10.279, 4.765, 9.205], [4.257, 9.936, 6.181], [6.901, 8.173, 6.115], [4.294, 7.77, 0.939], [0.724, 10.173, 10.023], [2.953, 9.295, 2.822], [6.804, 5.679, 5.251], [1.8, 2.486, 9.083], [2.985, 4.812, 8.227], [7.478, 6.673, 0.443], [7.422, 0.812, 6.778], [9.59, 1.482, 5.527], [5.412, 5.695, 2.389]]}}, "run_times": ["melt and quench on the learned potential PET-MAD-S 1.6 (with VASP's single points, to correct its pressure), 6 runs (100 to 102 atoms): 2,723 to 5,704 s each on 4 vCPUs (AMD EPYC, Intel Xeon).", "r²SCAN+rVV10 relaxation in VASP, 6 runs (100 to 102 atoms): 172 to 290 s each on 16 vCPUs (AMD EPYC, Intel Xeon).", "r²SCAN response to a field in VASP, 4 runs (100 atoms): 411 to 915 s each on 16 vCPUs (AMD EPYC, Intel Xeon).", "r²SCAN+rVV10 force constants in VASP, 4 runs (100 atoms): 327 to 554 s each on 16 vCPUs (AMD EPYC, Intel Xeon).", "r²SCAN+rVV10 elastic constants in VASP, 6 runs (100 to 102 atoms): 695 to 1,967 s each on 16 vCPUs (AMD EPYC).", "HSE06 levels in VASP, 4 runs (100 atoms): 70 to 112 s each on 16 vCPUs (AMD EPYC, Intel Xeon).", "r²SCAN optical spectrum in VASP, 4 runs (100 atoms): 416 to 534 s each on 16 vCPUs (AMD EPYC)."]}